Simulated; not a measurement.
{"formula": "MgNi2AsO6", "space_group": "P1", "property": "magnetic ordering temperature, exchange couplings and magnons", "method": {"name": "r²SCAN+U (U = 2.4 eV on Ni) fit to collinear orders' energies, with a classical Monte Carlo", "program": "The DFT code and UppASD 6.0.2", "known_error": "On oxides and fluorides with a U it was mostly too low, and came within a quarter of the measured ordering temperature for 7 of 9 in our first test but only 1 of 11 in a second, where it gave 0.1 to 2 times the measured one, and it was far too high for a ferromagnetic iodide."}, "notes": ["The couplings are from the energies of collinear orders, with the relaxed crystal held. 27 runs were made, in cells of up to 20 atoms. The k-meshes have 96 to 210 points.", "The magnons are from linear spin-wave theory without anisotropy.", "The Curie–Weiss temperature is much rougher than an ordering temperature, and can have the wrong sign where couplings compete.", "A coupling's neighbours are the number of such pairs that an atom of its first site has, on average.", "With a U the couplings and magnons may still be too strong. Classical spins order too low, which can hide that in the temperature.", "An element's sites are numbered as they come in the structure.", "The remaining notes are on the crystal's structure and ground state.", "In our tests on oxides of divalent Mn or Ni, the gap in r²SCAN with a U was mostly too narrow, by up to 1.8 eV.", "r²SCAN+U can choose the wrong magnetic order, or give one to a crystal that really has none."], "caution": "Some of these results are doubtful; see the notes after them.", "structure": {"cell": {"a": 4.877, "b": 4.923, "c": 5.313, "alpha": 62.86, "beta": 89.86, "gamma": 61.36}, "sites": [["Mg", "1a", 0, 0, 0], ["Ni", "1a", 0.2855, 0.4315, 0.8617], ["Ni", "1a", 0.7953, 0.4058, 0.3982], ["As", "1a", 0.4813, 0.0283, 0.4575], ["O", "1a", 0.0995, 0.4917, 0.203], ["O", "1a", 0.2298, 0.9185, 0.6738], ["O", "1a", 0.4013, 0.9211, 0.191], ["O", "1a", 0.5911, 0.1984, 0.6601], ["O", "1a", 0.6886, 0.2201, 0.1991], ["O", "1a", 0.8517, 0.5664, 0.6527]], "relaxed_in": "r²SCAN+U (U = 2.4 eV on Ni)", "starting_structure": "a calculated one from the Alexandria database"}, "values": {"neel_temperature_K": 90, "mean_field_temperature_K": 144, "curie_weiss_temperature_K": 47, "model_keeps_the_order": true, "magnon_bandwidth_meV": 92, "fastest_magnon_speed_km_per_s": 8.3, "slowest_magnon_speed_km_per_s": 6.5, "mean_spins_with_what_they_induce_μB": {"Ni1": 2.0, "Ni2": 1.0}, "chief_couplings": [{"pair": "Ni1–Ni2", "distance_Å": 3.5, "neighbours": 1, "spins": "parallel", "J_meV": 2.6}, {"pair": "Ni1–Ni2", "distance_Å": 3.52, "neighbours": 1, "spins": "parallel", "J_meV": 2.0}, {"pair": "Ni1–Ni2", "distance_Å": 3.61, "neighbours": 1, "spins": "opposed", "J_meV": -1.0}, {"pair": "Ni1–Ni2", "distance_Å": 3.71, "neighbours": 1, "spins": "parallel", "J_meV": 13.6}, {"pair": "Ni1–Ni2", "distance_Å": 3.71, "neighbours": 1, "spins": "parallel", "J_meV": 7.4}, {"pair": "Ni1–Ni2", "distance_Å": 3.83, "neighbours": 1, "spins": "opposed", "J_meV": -10.4}, {"pair": "Ni2–Ni2", "distance_Å": 4.92, "neighbours": 2, "spins": "opposed", "J_meV": 0.8}, {"pair": "Ni2–Ni2", "distance_Å": 5.31, "neighbours": 2, "spins": "parallel", "J_meV": 1.0}]}, "ground_state": {"method": "r²SCAN+U", "program": "dft", "energy_above_hull_meV_per_atom": 47, "magnetic_order": "antiferromagnetic"}, "notes_on_the_results": {"notes": ["They are fitted to E = −Σ J e·e over pairs of unit vectors, so a positive J favours parallel spins. There are 16 couplings, out to 5.3 Å, which take in those of longer bonds. Of the couplings, 8 are too small to tell from none, and taken as none. The fit misses the energies by 0.58 meV per spin, where those energies span 36 meV per spin. With only 7 of the couplings it misses by 0.94, so the others may be standing in for something else, and the results are rough.", "All of one atom's couplings add up to: Ni1 +36.9, Ni2 +37.4 meV. In such a sum each counts as positive where it favours this order. In the model, parallel spins lie 11 meV per spin above this order, with the structure held.", "In the model this order is stable against every small turn, so no spiral, canting or other order lies lower.", "With the same couplings, quantum spins that all had one S would have mean-field and Curie–Weiss temperatures (S + 1)/S times as large as these classical ones. But the model's moments differ in size, and if the real spins do too, no such factor holds."]}, "run_times": {"this_property": ["r²SCAN+U single point, 27 runs (spin-polarised): from 17 s (10 atoms, 210 k-points) to 41 s (20 atoms, 96 k-points) on 16 vCPUs, summing to 12 min.", "UppASD, classical Heisenberg Monte Carlo temperature scan with the model's ground state and spin waves (4 spins and 16 couplings per cell, supercells of some thousands of spins): 23 s on 16 vCPUs (AMD EPYC).", "Together these used 3.3 vCPU-hours."]}}